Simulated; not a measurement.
{"material": "amorphous Nb₁₈Te₈₂ oxide", "family": "optical oxide films and glasses", "design": {"base": "Te", "second": "Nb", "second_percent": 18, "third": null, "third_percent": 0, "fourth": null, "fourth_percent": 0}, "nominal_atomic_percent": {"Nb": 5.83, "O": 67.64, "Te": 26.54}, "method": "One cell of this glass, which learned potentials quenched from the melt and DFT then relaxed. One cell's values scatter about the glass's. Springs kept the hot anions from pairing. So fast a quench leaves more disorder than a real glass has, and the composition may really crystallise or unmix. VASP then calculated the cells in r²SCAN+rVV10 at one k-point, without spin. A cell counts as relaxed if no force is over 0.15 eV/Å. A learned potential proposes how the ions follow a strain or a field, and directions in which it slides are pinned. That can leave one cell's modulus a fifth too high. The moduli are Voigt's averages, an upper bound. Neighbours are counted within 1.32 times the cation's usual distance to its three nearest anions, and their means are over the cations. The mean bond length averages each kind of bond's median. The formation energy is from the elements' crystals and molecules, whose runs had their own cutoff and k-meshes, with no correction. The electrons' responses are plain r²SCAN's. The spectrum is of independent electrons on a finer mesh, with the empty bands raised by HSE06's shift. Tauc's line is fitted where α is 30,000 to 200,000 per cm, and no gap is given where it ends well below the cells' lowest transitions. The index is at 633 nm, from ε∞ in a finite field, with that spectrum's dispersion.", "check_against_measurements": {"summary": "Against measurements on dense films and bulk glasses of oxides and oxynitrides, this method's mean error, and its root-mean-square error in a change, were: density 1% low and 5% (45 cases); Young's modulus 18% low and 21% (29 cases); index 1% high and 3% (34 cases); dielectric constant κ 3% low and 37% (76 cases); Tauc gap 13% low and 23% (31 cases, and 1 with no value). Over amorphous materials of all sorts, they were 1% high and 2% for 50 bond lengths, and 1% high and 13% for 53 coordination numbers. No formation energy or thermal conductivity was compared.", "properties": {"density": {"bar": "met", "least_change_taken_as_resolved": "12%"}, "Young's modulus": {"bar": "missed, with an error in a change of 21% (23% among films), against a bar of 11% and 64% for predicting no change", "least_change_taken_as_resolved": "26%"}, "refractive index": {"bar": "missed, with an error in a change of 4.1% among films, against a bar of 3.5% and 19% for predicting no change", "least_change_taken_as_resolved": "7%"}, "dielectric constant κ": {"bar": "missed, with an error in a change of 37% (45% among films), against a bar of 15% and 90% for predicting no change", "least_change_taken_as_resolved": "57%"}, "Tauc gap": {"bar": "missed, with an error in a change of 23%, against a bar of 9% and 39% for predicting no change", "least_change_taken_as_resolved": "26%"}, "mean bond length": {"bar": "missed, with an error in a change of 2.7% among films, against a bar of 2% and 22% for predicting no change", "least_change_taken_as_resolved": "4%"}, "mean coordination number": {"bar": "missed, with an error in a change of 13% (15% among films), against a bar of 10% and 69% for predicting no change", "least_change_taken_as_resolved": "17%"}}}, "atoms_in_the_cell": {"Nb": 6, "O": 69, "Te": 27}, "density_g_per_cm3": 5.459, "youngs_modulus_gpa": 47.091, "mean_coordination": 4.364, "mean_bond_length_angstrom": 1.983, "formation_energy_ev_per_atom": -1.445, "static_dielectric_constant": 28.401, "refractive_index": 2.215, "tauc_gap_ev": 3.706, "bulk_modulus_gpa": 36.988, "shear_modulus_gpa": 18.283, "electronic_dielectric_constant": 4.619, "hse06_gap_between_levels_at_gamma_ev": 3.742, "failures": [], "structure_from_the_learned_potential": {"cubic_cell_side_angstrom": 11.44, "positions_angstrom": {"Nb": [[1.799, 8.867, 10.704], [0.095, 10.649, 4.356], [3.599, 11.416, 9.191], [9.393, 2.155, 9.52], [6.496, 4.656, 10.207], [1.959, 7.546, 5.789]], "O": [[8.909, 3.029, 5.203], [2.448, 6.21, 4.537], [3.911, 4.845, 2.952], [2.977, 3.628, 10.505], [5.978, 9.797, 6.74], [6.242, 4.549, 4.534], [7.397, 7.054, 5.199], [3.804, 8.34, 6.254], [8.394, 10.75, 2.273], [4.538, 5.592, 9.335], [9.709, 5.154, 3.441], [3.292, 10.708, 7.386], [10.208, 3.225, 1.844], [11.199, 1.419, 10.549], [0.289, 5.55, 7.965], [4.975, 2.325, 3.753], [6.785, 10.801, 11.354], [1.055, 5.456, 10.538], [3.331, 1.681, 8.574], [3.597, 7.495, 2.339], [0.692, 9.922, 2.591], [6.541, 6.551, 2.605], [7.792, 3.439, 10.66], [7.638, 8.438, 1.174], [6.454, 8.358, 10.322], [9.224, 6.285, 7.129], [10.327, 9.073, 4.271], [8.853, 1.168, 11.24], [3.821, 1.527, 5.948], [6.272, 2.646, 6.324], [1.504, 1.075, 1.032], [8.94, 7.868, 9.348], [11.188, 4.854, 5.514], [7.351, 6.053, 11.394], [3.688, 2.668, 1.412], [10.176, 1.016, 8.304], [0.461, 7.938, 9.557], [5.385, 10.989, 9.106], [2.651, 6.628, 7.471], [6.617, 11.197, 4.017], [2.961, 9.864, 0.829], [1.624, 0.514, 4.701], [0.155, 7.641, 6.343], [10.321, 6.02, 0.842], [5.245, 5.958, 6.701], [1.518, 3.077, 6.172], [5.239, 4.634, 0.295], [9.106, 8.755, 6.602], [1.852, 9.147, 4.919], [10.427, 3.767, 9.962], [5.454, 3.208, 9.301], [5.275, 8.939, 4.248], [3.213, 8.027, 10.125], [7.555, 1.207, 9.212], [7.278, 5.62, 8.775], [11.279, 10.143, 11.429], [1.101, 7.847, 0.809], [6.963, 1.603, 1.796], [3.981, 0.699, 11.056], [2.02, 10.555, 9.815], [0.506, 7.129, 3.258], [7.793, 10.111, 8.666], [10.418, 0.451, 3.758], [11.265, 10.765, 6.299], [1.075, 4.251, 3.125], [5.466, 9.643, 1.881], [8.535, 11.353, 6.6], [1.211, 3.166, 8.765], [8.642, 3.197, 7.98]], "Te": [[4.401, 10.073, 5.734], [11.06, 0.41, 0.7], [0.941, 3.499, 10.659], [4.427, 7.063, 8.037], [10.857, 3.648, 3.937], [11.152, 8.34, 2.004], [11.401, 3.821, 7.22], [5.768, 6.454, 4.538], [4.713, 3.273, 5.329], [10.984, 6.279, 9.657], [3.703, 3.754, 8.779], [3.612, 9.319, 2.571], [6.901, 1.23, 11.169], [6.777, 0.044, 7.683], [9.133, 4.807, 1.58], [3.335, 0.763, 1.349], [7.999, 0.905, 3.256], [9.911, 10.492, 7.607], [9.891, 7.421, 5.441], [2.077, 5.864, 2.649], [7.01, 9.41, 3.131], [7.993, 9.401, 10.615], [7.822, 3.932, 6.408], [6.128, 7.26, 0.745], [7.821, 7.334, 7.907], [5.168, 3.727, 2.07], [2.029, 1.17, 6.45]]}}, "structure_relaxed_by_dft": {"cubic_cell_side_angstrom": 11.581, "positions_angstrom": {"Nb": [[1.87, 8.948, 10.888], [0.134, 10.765, 4.451], [3.66, 11.56, 9.295], [9.48, 2.158, 9.608], [6.557, 4.721, 10.347], [2.031, 7.649, 5.885]], "O": [[8.989, 3.111, 5.309], [2.526, 6.357, 4.584], [3.977, 4.946, 2.908], [2.957, 3.667, 10.539], [6.046, 9.942, 6.856], [6.286, 4.628, 4.565], [7.48, 7.113, 5.227], [3.872, 8.462, 6.37], [8.47, 10.833, 2.367], [4.568, 5.604, 9.415], [9.906, 5.245, 3.386], [3.4, 10.859, 7.502], [10.575, 3.414, 1.734], [11.331, 1.375, 10.629], [0.341, 5.604, 8.038], [4.963, 2.397, 3.772], [6.941, 10.93, 11.502], [1.025, 5.462, 10.607], [3.346, 1.701, 8.716], [3.576, 7.661, 2.431], [0.763, 9.991, 2.698], [6.553, 6.7, 2.643], [7.852, 3.509, 10.743], [7.659, 8.544, 1.173], [6.502, 8.46, 10.482], [9.349, 6.325, 7.247], [10.522, 9.154, 4.397], [8.966, 1.263, 11.386], [3.776, 1.651, 6.016], [6.291, 2.673, 6.332], [1.52, 1.132, 1.043], [8.995, 7.936, 9.477], [11.316, 4.944, 5.559], [7.337, 6.125, 11.568], [3.711, 2.718, 1.374], [10.261, 0.997, 8.391], [0.51, 7.987, 9.72], [5.464, 11.177, 9.26], [2.697, 6.738, 7.57], [6.642, 11.333, 4.012], [2.995, 9.968, 0.866], [1.622, 0.513, 4.819], [0.204, 7.665, 6.396], [10.449, 6.183, 0.78], [5.28, 6.013, 6.807], [1.353, 3.065, 6.181], [5.258, 4.66, 0.285], [9.293, 8.818, 6.74], [1.901, 9.268, 5.05], [10.533, 3.758, 9.992], [5.508, 3.231, 9.449], [5.329, 9.08, 4.33], [3.259, 8.034, 10.386], [7.652, 1.16, 9.384], [7.348, 5.703, 8.918], [11.52, 10.308, 0.038], [1.12, 7.967, 0.858], [7.131, 1.582, 1.849], [3.972, 0.7, 11.193], [2.14, 10.588, 9.924], [0.54, 7.222, 3.288], [7.856, 10.203, 8.811], [10.596, 0.37, 3.769], [11.339, 10.922, 6.389], [1.181, 4.391, 3.274], [5.488, 9.741, 1.919], [8.602, 11.417, 6.73], [1.173, 3.201, 8.77], [8.643, 3.145, 8.074]], "Te": [[4.468, 10.185, 5.851], [11.249, 0.441, 0.674], [0.937, 3.506, 10.659], [4.49, 7.085, 8.134], [11.081, 3.801, 3.949], [11.346, 8.464, 2.067], [11.481, 3.911, 7.269], [5.861, 6.544, 4.557], [4.764, 3.359, 5.337], [11.163, 6.354, 9.723], [3.787, 3.748, 8.867], [3.628, 9.489, 2.612], [7.029, 1.212, 11.322], [6.861, 11.57, 7.837], [9.385, 4.873, 1.52], [3.357, 0.832, 1.337], [8.084, 0.85, 3.311], [10.019, 10.636, 7.71], [10.065, 7.551, 5.533], [2.152, 6.015, 2.707], [7.014, 9.536, 3.179], [8.062, 9.462, 10.748], [7.87, 3.933, 6.51], [6.166, 7.381, 0.759], [7.95, 7.36, 8.009], [5.185, 3.793, 2.033], [2.026, 1.229, 6.533]]}}, "run_times": ["melt and quench on the learned potential PET-MAD-S 1.6 (with VASP's single points, to correct its pressure), 6 runs (102 atoms): 7,431 to 10,357 s each on 4 vCPUs (AMD EPYC).", "r²SCAN+rVV10 relaxation in VASP, 6 runs (102 atoms): 484 to 2,838 s each on 16 vCPUs (AMD EPYC).", "r²SCAN response to a field in VASP, 4 runs (102 atoms): 1,332 to 3,341 s each on 16 vCPUs (AMD EPYC, Intel Xeon).", "r²SCAN+rVV10 force constants in VASP, 4 runs (102 atoms): 580 to 1,108 s each on 16 vCPUs (AMD EPYC, Intel Xeon).", "r²SCAN+rVV10 elastic constants in VASP, 6 runs (102 atoms): 1,044 to 1,710 s each on 16 vCPUs (AMD EPYC).", "HSE06 levels in VASP, 4 runs (102 atoms): 254 to 535 s each on 16 vCPUs (AMD EPYC, Intel Xeon).", "r²SCAN optical spectrum in VASP, 4 runs (102 atoms): 817 to 1,224 s each on 16 vCPUs (AMD EPYC)."]}